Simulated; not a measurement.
{"formula": "ZrRhP", "space_group": "Pnma", "property": "optical response and colour of a metal", "method": {"name": "r²SCAN", "program": "dft", "known_error": "In our tests on 21 metals, its reflectance near 633 nm missed the measured one by 4 percentage points in the median, but by 19 to 28 in copper, TiN and AuAl₂, and in an earlier test by 38 in VN."}, "notes": ["The spectrum is that of independent particles, without local fields or spin–orbit coupling. The free electrons' damping isn't calculated, but taken as 0.1 eV. The transitions between bands are smeared by 0.1 eV, and their lifetimes, which would smooth peaks and dips, are left out.", "A reflectance is a flat surface's at normal incidence, and the colour is that of its mirror reflection in daylight. They and ε are means over polarisations. The film is free-standing and has that mean ε, and the sunlight is AM1.5G. The sphere is far smaller than the wavelength, and a value for a range is a mean over photon energy."], "caution": "Some of these results are doubtful; see the notes after them.", "structure": {"cell": {"a": 6.517, "b": 3.799, "c": 7.407}, "sites": [["Zr", "4c", 0.0267, 0.25, 0.1807], ["Rh", "4c", 0.1436, 0.25, 0.5626], ["P", "4c", 0.2604, 0.25, 0.878]], "relaxed_in": "r²SCAN", "starting_structure": "a calculated one from the Materials Project"}, "values": {"unscreened_plasma_energy_of_free_electrons_eV": null, "polarisation_of_plasmon_and_onset": "none, as they are those of the mean ε", "lowest_plasmon_eV": null, "interband_onset_eV": null, "reflectance_percent": {"450 nm": 49, "550 nm": 50, "633 nm": 56, "650 nm": 56}, "permittivity_at_633_nm": {"ε1": 9.0, "ε2": 27}, "interband_ε2": {"0.5 eV": 30, "0.75 eV": 23, "1 eV": 19, "1.25 eV": 27, "1.5 eV": 32, "2 eV": 26, "3 eV": 18, "5 eV": 9.8}, "colour_CIELAB": {"L*": 77, "a*": 3, "b*": 2, "C*": 3}, "sunlight_absorbed_by_an_opaque_piece_percent": 47, "daylight_through_a_10_nm_film_percent": 20, "width_of_hyperbolic_range_eV": 0.0, "absorption_of_a_small_sphere_in_water_um2_per_um3": {"400 to 700 nm": 11, "700 to 1350 nm": 2.7}, "mean_interband_ε2_from_800_to_2500_nm": 25}, "ground_state": {"method": "r²SCAN", "program": "dft", "energy_above_hull_meV_per_atom": 0, "magnetic_order": "none"}, "notes_on_the_results": {"notes": ["In this method it is a semimetal, whose few free carriers depend on how the Fermi level is smeared. Their plasma energy comes out about 1.1 eV (1.0 along a, 1.1 along b and 1.1 along c), which is too rough to count as a value, and the plasmon gets none either.", "Up to 8 eV, the mean ε₂ of the transitions between bands has a local peak of 33 at 1.5 eV. It is already over 1 at 0.3 eV, the lowest energy that is looked at, so no onset is given.", "At 633 nm, by axis, ε is −3.2 + 22i along a, 11 + 26i along b and 19 + 31i along c. Depending on the polarisation, it reflects 58% along a, 54% along b and 56% along c, a contrast of 4 points.", "The absorption of a small sphere of it in water has no strong, clear peak between 0.5 and 5 eV, but rises to 46 μm² per μm³ by 5 eV. The sphere's plasmon needs ε₁ near −3.5 and a small ε₂.", "From 3.39 eV to 5.45 eV, ε₁ is negative for one polarisation and positive for another, and that is the widest of several such stretches. But to count as hyperbolic it has to be larger in size than ε₂ in both, and no such range is 0.05 eV wide. Within that stretch it comes nearest at 4.36 eV, where ε is 1.3 + 13i along a, 1.7 + 8.9i along b and −2.1 + 11i along c.", "The remaining notes are on the crystal's structure and ground state.", "The ground state's bands, in r²SCAN, touch or overlap only slightly, and that functional can close a real gap."]}, "run_times": {"this_property": ["r²SCAN single point with independent-particle optics (12 atoms, 320 k-points, 96 empty bands): 45 min on 4 vCPUs (AMD EPYC)."]}}